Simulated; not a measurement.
{"formula": "Sc2VRu5Si2", "space_group": "P4/mbm", "property": "electric field gradients and quadrupole couplings", "method": {"name": "r²SCAN", "program": "dft", "known_error": "In our tests on 74 crystals, 83 quadrupole couplings of various elements lay typically 10% from the measured ones, and within 25% four times in five, though small ones can be far off."}, "notes": ["The gradients are for atoms at rest. Vzz is the tensor's principal value of largest size. A coupling is the size of eQVzz/h, for the isotope's tabulated quadrupole moment Q (Stone, IAEA, INDC(NDS)-0833, 2021). A site's number counts its element's sites in the structure's order."], "caution": "Some of these results are doubtful; see the notes after them.", "values": {"sites": {"Sc": {"Vzz_1e21_V_per_m2": -2.52, "asymmetry": 0.51, "isotope": "45Sc", "quadrupole_coupling_size_MHz": 13.4, "highest_NQR_line_MHz": 2.8}, "V": {"Vzz_1e21_V_per_m2": -0.29, "asymmetry": 0.0, "Vzz_axis": "along c", "isotope": "51V", "quadrupole_coupling_size_MHz": 0.365, "highest_NQR_line_MHz": 0.078}, "Ru1": {"Vzz_1e21_V_per_m2": 7.23, "asymmetry": 0.01, "isotope": "101Ru", "quadrupole_coupling_size_MHz": 80.4, "highest_NQR_line_MHz": 24.1}, "Ru2": {"Vzz_1e21_V_per_m2": -4.79, "asymmetry": 0.18, "isotope": "101Ru", "quadrupole_coupling_size_MHz": 53.2, "highest_NQR_line_MHz": 15.9}, "Si": {"Vzz_1e21_V_per_m2": -0.21, "asymmetry": 0.8}}}, "structure": {"cell": {"a": 9.691, "c": 3.128}, "sites": [["Sc", "4g", 0.1717, 0.6717, 0], ["V", "2a", 0, 0, 0], ["Ru", "2c", 0, 0.5, 0.5], ["Ru", "8j", 0.0677, 0.2017, 0.5], ["Si", "4g", 0.3706, 0.8706, 0]], "relaxed_in": "r²SCAN", "starting_structure": "a calculated one from the Alexandria database"}, "ground_state": {"method": "r²SCAN", "program": "dft", "energy_above_hull_meV_per_atom": 0, "magnetic_order": "none"}, "notes_on_the_results": {"notes": ["At V, a coarser mesh of k-points changes the gradient by 6%.", "By Löwdin's projections, V's d orbitals hold 3.73 electrons, and dxy + dx²−y² − (dxz + dyz)/2 − dz² is −0.04, with z along the axis of Vzz. These counts move charge from anions to cations, so they compare only between sites with like neighbours, and to about 0.03 electron. A positive imbalance makes Vzz more positive, but uneven p orbitals, which aren't counted, often outweigh it.", "At Sc, Ru1, Ru2 and Si, a coarser mesh of k-points may change the gradient by up to a quarter, or by 0.04 × 10²¹ V/m² where it is small."]}, "run_times": {"this_property": ["r²SCAN single point with electric field gradients, 2 runs (20 atoms): 15 s (288 k-points) and 20 s (640 k-points) on 16 vCPUs (AMD EPYC).", "r²SCAN single point (20 atoms, 288 k-points): 20 s on 16 vCPUs (AMD EPYC).", "Together these used 15 vCPU-minutes."]}}